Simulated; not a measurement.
{"formula": "Co2FeAl", "space_group": "Fm-3m", "property": "Raman spectrum", "method": {"name": "harmonic modes at Γ, from force constants by displacements in r²SCAN", "program": "The DFT code, with our own scripts for the modes and their symmetries", "known_error": "In our tests on 8 metals, half of 23 measured Raman lines were met within 2.1%, but three were 13 to 15% off."}, "notes": ["The lines' areas aren't calculated.", "Scattering by magnons is left out.", "The k-points can move a metal's low modes far: in our tests a denser mesh raised one by half in one metal, and made a large imaginary one real in another.", "The remaining notes are on the crystal's structure and ground state.", "r²SCAN can give a metal moments that are too large, or that the real one lacks, and can choose the wrong order."], "caution": "Some of these results are doubtful; see the notes after them.", "structure": {"cell": {"a": 5.659}, "sites": [["Co", "8c", 0.25, 0.25, 0.25], ["Fe", "4a", 0, 0, 0], ["Al", "4b", 0.5, 0.5, 0.5]], "relaxed_in": "r²SCAN", "starting_structure": "a calculated one from the Materials Project"}, "values": {"lines_allowed_by_symmetry": 1, "strongest_line_cm-1": 260, "strongest_line_percent_of_area": null, "strongest_line_efficiency_1e-9_per_cm_per_sr": null, "total_efficiency_1e-9_per_cm_per_sr": null, "lines": [{"frequency_cm-1": 260, "symmetry": "T2g", "kinetic_energy_and_motion": "Co 100%"}], "optical_modes_by_where_symmetry_allows_them": {"Raman": "T2g", "infrared": "2T1u"}}, "ground_state": {"method": "r²SCAN", "program": "dft", "energy_above_hull_meV_per_atom": 0, "magnetic_order": "ferromagnetic"}, "notes_on_the_results": {"notes": ["In r²SCAN the crystal has no gap, so any laser would be in resonance.", "A separate calculation of its harmonic spectrum, by frozen waves, found no imaginary mode at its own wavevectors."]}, "run_times": {"this_property": ["r²SCAN finite-difference Γ-point phonons with their ground state (4 atoms, 16×16×16 k-mesh, spin-polarised): 94 s on 16 vCPUs (AMD EPYC)."]}}